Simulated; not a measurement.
{"formula": "Y2AuGe3", "space_group": "Fmmm", "property": "optical response and colour of a metal", "method": {"name": "r²SCAN", "program": "dft", "known_error": "In our tests on 21 metals, its reflectance near 633 nm missed the measured one by 4 percentage points in the median, but by 19 to 28 in copper, TiN and AuAl₂, and in an earlier test by 38 in VN."}, "notes": ["The spectrum is that of independent particles, without local fields or spin–orbit coupling. The free electrons' damping isn't calculated, but taken as 0.1 eV. The transitions between bands are smeared by 0.1 eV, and their lifetimes, which would smooth peaks and dips, are left out.", "A reflectance is a flat surface's at normal incidence, and the colour is that of its mirror reflection in daylight. They and ε are means over polarisations. The film is free-standing and has that mean ε, and the sunlight is AM1.5G. The sphere is far smaller than the wavelength, and a value for a range is a mean over photon energy.", "The lowest plasmon is taken as the first energy at which ε₁ rises through zero with an ε₂ under 2, or under 5 if that zero is sharp. The strongest peak of energy loss can lie far higher. Over 8 eV ε₁ often grazes zero, so the plasmon can be many eV wide, and another zero could have counted. Its energy hasn't been tested against measurement."], "structure": {"cell": {"a": 8.178, "b": 8.43, "c": 14.698}, "sites": [["Y", "8f", 0.25, 0.25, 0.25], ["Y", "8g", 0.2444, 0, 0], ["Au", "8i", 0, 0, 0.3325], ["Ge", "8i", 0, 0, 0.1651], ["Ge", "16m", 0, 0.2496, 0.4175]], "relaxed_in": "r²SCAN", "starting_structure": "a guess, made by putting other elements into a known structure and scaling its cell"}, "values": {"unscreened_plasma_energy_of_free_electrons_eV": 3.14, "least_unscreened_plasma_energy_over_polarisations_eV": 2.62, "polarisation_of_plasmon_and_onset": "along b", "lowest_plasmon_eV": 15.3, "interband_onset_eV": null, "reflectance_percent": {"450 nm": 50, "550 nm": 57, "633 nm": 54, "650 nm": 54}, "permittivity_at_633_nm": {"ε1": 2.0, "ε2": 25}, "interband_ε2": {"0.5 eV": 56, "0.75 eV": 25, "1 eV": 23, "1.25 eV": 27, "1.5 eV": 29, "2 eV": 24, "3 eV": 13, "5 eV": 7.6}, "colour_CIELAB": {"L*": 79, "a*": -3, "b*": 5, "C*": 6}, "sunlight_absorbed_by_an_opaque_piece_percent": 45, "daylight_through_a_10_nm_film_percent": 20, "width_of_hyperbolic_range_eV": 0.0, "absorption_of_a_small_sphere_in_water_um2_per_um3": {"400 to 700 nm": 15, "700 to 1350 nm": 4.6}, "mean_interband_ε2_from_800_to_2500_nm": 28}, "ground_state": {"method": "r²SCAN", "program": "dft", "energy_above_hull_meV_per_atom": 67, "magnetic_order": "none"}, "notes_on_the_results": {"notes": ["The free electrons' plasma energy is 3.14 eV (2.6 along a, 3.4 along b and 3.4 along c). The plasmon is given for light polarised along b, where the crystal conducts best. That polarisation's ε₁ first rises through zero at 0.88 eV, but with an ε₂ of 26 that is too damped to count as a plasmon. The lowest zero that is sharp, or has little loss, is the plasmon at 15.30 eV.", "Up to 8 eV, the mean ε₂ of the transitions between bands has a local peak of 29 at 1.5 eV. For light polarised along b, the ε₂ of the transitions between bands is already over 1 at 0.3 eV, the lowest energy that is looked at, so no onset is given. A clear window, in which it stays under 1 just above the plasmon, is looked for only where the plasmon lies under 5 eV.", "At 633 nm, by axis, ε is 2.3 + 14i along a, 1.2 + 31i along b and 2.4 + 30i along c. Depending on the polarisation, it reflects 45% along a, 60% along b and 59% along c, a contrast of 15 points.", "The absorption of a small sphere of it in water has no strong, clear peak between 0.5 and 5 eV, but rises to 62 μm² per μm³ by 5 eV. The sphere's plasmon needs ε₁ near −3.5 and a small ε₂.", "From 4.59 eV to 6.68 eV, ε₁ is negative for one polarisation and positive for another, and that is the widest of several such stretches. But to count as hyperbolic it has to be larger in size than ε₂ in both, and no such range is 0.05 eV wide. Within that stretch it comes nearest at 6.00 eV, where ε is 2.6 + 6.5i along a, −3.6 + 6.8i along b and −3.8 + 6.2i along c."]}, "run_times": {"this_property": ["r²SCAN single point with independent-particle optics (12 atoms, 243 k-points, 178 bands, k·p interpolation between the k-points): 2.5 min on 4 vCPUs (AMD EPYC)."]}}